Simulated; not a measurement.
{"formula": "Tl2NpTe2O8", "space_group": "P-1", "property": "altermagnetism and spin splitting", "method": {"name": "r²SCAN+U (U = 1 eV on Np)", "program": "dft", "known_error": "Its classing of a given order agreed with a second analysis for all 137 antiferromagnets in our tests, so it is as sure as the calculated order and structure."}, "notes": ["The values leave out spin–orbit coupling.", "The remaining notes are on the crystal's structure and ground state.", "The moments on neptunium are the spins alone, without the orbital moment, which opposes the spin and is usually as large or larger. The real moments on neptunium, and their order, may be quite different, or they may vanish.", "With spin–orbit coupling a gap in r²SCAN+U is usually too narrow, so it needn't be nearer the real one than the gap without.", "r²SCAN+U can choose the wrong magnetic order, or give one to a crystal that really has none."], "values": {"is_altermagnet": false, "largest_spin_moment_within_a_sphere_μB": 0.83}, "structure": {"cell": {"a": 7.529, "b": 7.957, "c": 9.084, "alpha": 92.83, "beta": 107.94, "gamma": 108.1}, "sites": [["Tl", "2i", 0.037, 0.418, 0.1844], ["Tl", "2i", 0.2865, 0.4304, 0.5978], ["Np", "2i", 0.1203, 0.9412, 0.2154], ["Te", "2i", 0.3334, 0.9067, 0.6301], ["Te", "2i", 0.3868, 0.2863, 0.9837], ["O", "2i", 0.0168, 0.0776, 0.3027], ["O", "2i", 0.1657, 0.7864, 0.4291], ["O", "2i", 0.1682, 0.1436, 0.05], ["O", "2i", 0.1764, 0.3044, 0.814], ["O", "2i", 0.2269, 0.8086, 0.1286], ["O", "2i", 0.2795, 0.7144, 0.737], ["O", "2i", 0.4243, 0.1124, 0.3784], ["O", "2i", 0.4314, 0.4958, 0.1175]], "relaxed_in": "r²SCAN+U (U = 1 eV on Np)", "starting_structure": "a guess, made by putting other elements into another crystal's structure, and relaxing or resizing it with learned potentials"}, "ground_state": {"method": "r²SCAN+U", "program": "dft", "energy_above_hull_meV_per_atom": 14, "magnetic_order": "antiferromagnetic"}, "notes_on_the_results": {"notes": ["In the calculated order, spins are opposed in all of the Np–Np pairs at 4.06 Å. The real crystal's pattern can be another.", "It isn't an altermagnet, since an inversion takes one spin's atoms to the other's, which makes the two spins' bands the same at every k-point. None of the orders that were searched is one."]}}